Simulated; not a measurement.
{"formula": "HfCuSi2", "space_group": "P4/nmm", "property": "phonon-limited electrical resistivity", "method": {"name": "Harmonic phonons and their coupling to the electrons by linear response in PBEsol, with spin–orbit coupling, and then the Boltzmann equation, whose result our own script scales to the converged plasma energy", "program": "dft", "known_error": "In our tests on 16 heavy metals it gave 0.6 to 1.3 times the measured resistivities, and typically 0.85 times."}, "notes": ["The mesh of phonons stands for a supercell 14 Å wide. The electrons' smearing of 0.4 eV, with which the phonons were calculated, can hide a weak charge-density wave. For the sums over the Fermi surface, the phonons and their coupling were interpolated onto a much denser mesh.", "The resistivity that is given without an axis is the inverse of the conductivity's mean over directions, the mean free path is a mean too, and the plasma energy a root mean square.", "In our tests on 19 superconductors, which were without spin–orbit coupling, λ in PBEsol missed the value inferred from experiment by a factor of 1.4 on average.", "It's in PBEsol since we don't run r²SCAN's linear response with spin–orbit coupling."], "caution": "Some of these results are doubtful; see the notes after them.", "structure": {"origin_choice": 2, "cell": {"a": 3.661, "c": 8.991}, "sites": [["Hf", "2c", 0.25, 0.25, 0.2662], ["Cu", "2a", 0.75, 0.25, 0], ["Si", "2b", 0.75, 0.25, 0.5], ["Si", "2c", 0.25, 0.25, 0.8299]], "relaxed_in": "r²SCAN", "starting_structure": "a calculated one from the Materials Project"}, "values": {"resistivity_300K_microohm_cm": 20, "resistivity_by_axis_300K_microohm_cm": {"a": 18, "c": 28}, "resistivity_rise_300K_percent_per_K": 0.39, "resistivity_77K_microohm_cm": 2.3, "resistivity_of_8nm_wire_along_best_of_three_axes_300K_microohm_cm": 36, "current_weighted_mean_free_path_300K_nm": 8.2, "drude_lifetime_300K_fs": 13, "electronic_thermal_conductivity_by_wiedemann_franz_300K_W_per_m_K": 36, "plasma_energy_eV": 4.4, "plasma_energy_by_axis_eV": {"a": 4.7, "c": 3.7}, "root_mean_square_fermi_speed_1e6_m_per_s": 0.55, "states_of_both_spins_at_fermi_level_per_eV_per_atom": 0.36, "electron_phonon_coupling_lambda": 0.35, "transport_electron_phonon_coupling": 0.36, "phonon_energy_below_which_half_of_the_transport_coupling_lies_meV": 22, "phonon_energy_below_which_half_of_the_resistivity_at_77K_lies_meV": 15}, "ground_state": {"method": "r²SCAN", "program": "dft", "energy_above_hull_meV_per_atom": 8, "magnetic_order": "none"}, "notes_on_the_results": {"notes": ["The values aren't for the structure given, but for the one to which it relaxes again in PBEsol without spin–orbit coupling, where its volume is 1.8% smaller.", "In μΩ cm, the resistivity is 1207 times the transport coupling, λ_tr, over the square of the plasma energy in eV, times 0.91 for how fully 300 K excites the phonons, and times 0.99 for the rest: the current favours the states that scatter least, and the bands change within kT of the Fermi level. The rise with temperature and the value at 77 K are by Ziman's formula, which at 77 K lay 10 to 80% above the full Boltzmann equation in our tests.", "The wire is a square one along a, the best of three directions at right angles, whose walls scatter every electron diffusely. Wires in other directions may differ: in our two tests on cubic metals, they gave up to 7% more in NiAl, and about twice as much in ReO₃.", "The mean free path isn't scaled to the converged plasma energy, and its convergence with the mesh for the Fermi surface wasn't checked. With an eighth of the points on the mesh for the Fermi surface, the resistivity comes out 1% lower, and the wire's differs by 1%. The full mesh's density of states is within 3% of the converged one. The phonons' own mesh wasn't refined. At q = (0, 0, 0.5), q = (0.5, 0, 0.5) and q = (0.5, 0.5, 0.5) in the reciprocal axes of the cell that is given, where a distortion would double the primitive cell, the phonons are merely interpolated, so an instability there could be missed."]}, "run_times": {"this_property": ["PBEsol single point, 2 runs (8 atoms): 4 s (100 k-points) and 12 s (726 k-points) on 4 vCPUs (AMD EPYC).", "PBEsol relaxation (8 atoms, 294 k-points, 5 steps): 10 s on 4 vCPUs (AMD EPYC).", "PBEsol+SOC DFPT electron–phonon coupling with its ground state, Boltzmann resistivity and Eliashberg equations (8 atoms, 128 k-points, 16-point q-mesh, 3,456-point fine k- and q-mesh): 2.2 h on 60 vCPUs (Intel Xeon).", "Together these used 134 vCPU-hours."]}}